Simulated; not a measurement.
{"formula": "FrPaF6", "space_group": "R-3", "property": "relaxed structure and formation energy", "method": {"name": "r²SCAN", "program": "dft", "known_error": "On compounds of Pa to Cm in our tests, with or without rVV10, it missed over 50 measured formation enthalpies by 0.07 to 0.08 eV per atom and 147 volumes by 2.2% on average."}, "notes": ["A learned potential took the relaxation's first steps, and DFT finished it. No distortion of lower symmetry was looked for, except any that an order of spins or orbitals brings, so the crystal may be unstable against one.", "The values with spin–orbit coupling rest on a further run, with no atom moved. All the others leave it out. With Pa to Cm we haven't tested the coupling's effect on the formation energy against measurement, and it can differ much between functionals and between programs.", "The hull is built from a list of measured and predicted phases of these elements, in the same method. Most of those were relaxed by a learned potential and then loosely by DFT, which in a few left the potential's cell as it was.", "Rough estimates, from structures that learned potentials relaxed, put some other structures of this formula higher, and DFT didn't calculate them.", "Nearly all the compounds of Fr from which the hull is built are copies of like elements' compounds, so a missing competing phase is likelier than usual.", "Few compounds of Pa have been made, so a missing competing phase is likelier than usual.", "Francium and protactinium have no stable isotopes, so this crystal is radioactive.", "Where empty 5f levels set the gap, that in r²SCAN can be far narrower than a hybrid functional's, and we haven't tested it against measurement.", "With spin–orbit coupling a gap in r²SCAN is usually too narrow, so it needn't be nearer the real one than the gap without."], "structure": {"cell": {"a": 8.142, "c": 8.496}, "sites": [["Fr", "3a", 0, 0, 0], ["Pa", "3b", 0, 0, 0.5], ["F", "18f", 0.0427, 0.2244, 0.6491]], "relaxed_in": "r²SCAN", "before_relaxation": {"source": "a guess, made by putting other elements into another crystal's structure, with its cell estimated from like compounds, by learned potentials and a fit to DFT's volumes", "space_group": "R-3", "cell": {"a": 8.074, "c": 8.38}, "sites": [["Fr", "3a", 0, 0, 0], ["Pa", "3b", 0, 0, 0.5], ["F", "18f", 0.0446, 0.2275, 0.655]]}}, "values": {"formation_energy_eV_per_atom": -3.846, "energy_above_hull_meV_per_atom": 0, "band_gap_eV": 4.82, "gap_is_direct": false, "least_direct_gap_eV": 4.83, "density_g_per_cm3": 5.8, "volume_Å3_per_atom": 20.32, "magnetic_order": "none", "formation_energy_with_spin_orbit_eV_per_atom": -3.862, "band_gap_with_spin_orbit_eV": 4.43, "least_direct_gap_with_spin_orbit_eV": 4.43, "dimensions_of_bonding": 3, "is_polar": false, "nearest_neighbours_Å": {"Pa–F": 2.1, "Fr–F": 3.17}, "neighbours": {"Fr": "12 F (6 at 3.17 and 6 at 3.42 Å) [FrF₁₂ cuboctahedron]", "Pa": "6 F at 2.10 Å [PaF₆ octahedron]", "F": "1 Pa at 2.10 Å and 2 Fr at 3.17 and 3.42 Å"}, "lowest_mixture_of_other_formulas": [{"formula": "Fr2PaF7", "space_group": "C2/c", "share_of_atoms": 0.625, "formation_energy_eV_per_atom": -3.732, "structure_is_by_analogy": true}, {"formula": "PaF5", "space_group": "I-42d", "share_of_atoms": 0.375, "formation_energy_eV_per_atom": -4.028, "structure_is_from": "our own calculations"}], "energy_above_that_mixture_meV_per_atom": -3}, "notes_on_the_results": {"notes": ["The formation energy is relative to bcc Fr (a calculated form, as the solid has never been made), tetragonal Pa and F₂ molecules.", "The relaxed crystal is itself among the listed phases, one built by analogy with a form of CsUF₆.", "No moments survive from a start with parallel spins.", "The band gap is indirect, from the zone-boundary point k = (0.5, 0.5, 0) to the zone-boundary point k = (0, 1, 0.5). The least direct gap lies at the zone-boundary point k = (0.5, 0.5, 0). Here k is in the reciprocal axes of the conventional cell."]}, "run_times": {"relaxation_and_ground_state": ["The learned potential PET-MAD, first guess at the structure, which DFT may not use (8 atoms): 13 s on 4 vCPUs (AMD EPYC).", "r²SCAN single point, 3 runs (8 atoms): from 13 s (54 k-points) to 37 s (250 k-points) on 4 vCPUs (Intel Xeon), summing to 72 s.", "r²SCAN relaxation (8 atoms, 81 k-points, 8 steps): 1.9 min on 4 vCPUs (Intel Xeon).", "r²SCAN single point with band energies, 2 runs (8 atoms, 54 k-points): 10 s (bands at 31 k-points) and 25 s (bands at 71 k-points) on 4 vCPUs (Intel Xeon).", "r²SCAN+SOC single point with band energies (8 atoms, 54 k-points, bands at 10 k-points): 53 s on 4 vCPUs (Intel Xeon).", "r²SCAN+SOC single point with band energies (8 atoms, 54 k-points, with a search for the band edges over many further k-points): 83 s on 16 vCPUs (Intel Xeon).", "Together these used 41 vCPU-minutes."]}}